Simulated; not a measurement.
{"formula": "Zn2PI", "space_group": "I-42d", "property": "orbital make-up of the electronic states", "method": {"name": "r²SCAN+rVV10, with Löwdin's projections of the states", "program": "our DFT code", "known_error": "In our tests on 61 crystals, our DFT code and VASP agreed within 0.05 eV on a centre and 1 point on a share nine times in ten, but another choice of orbitals often changes a share by 10 to 60% of itself, and typically moves a centre by 0.1 eV, or by 0.3 for an early metal's d and 0.7 for a metal's p."}, "notes": ["Our DFT code projects the states on free atoms' orbitals, made orthogonal by Löwdin's method, and our own script averages over energy, so counts and shares are approximate.", "A shell's centre is the mean energy of the middle 80% of its filled states, over all its element's atoms, and its marks are the means around their 10% and 90% points. Its count includes its share of the bonds, so a formally empty shell has one too.", "In our tests against measurement (in arXiv:1505.05245 and arXiv:2007.11150), r²SCAN put the d states of Zn and Cd 1.6 to 3.2 eV too high.", "Energies are from the valence-band top, and states are counted down to −17 eV. A shell may have gaps between its marks, so its centre is a mean and needn't be a level. Weight in a distant band can pull a mark far out, and the centre too.", "The shares of the highest filled and the lowest empty state are means over any states that are degenerate with them. Those within 0.3 eV can differ, since a flatter band nearby can outweigh that state.", "These states are calculated without spin–orbit coupling, which would split I 5p.", "The remaining notes are on the crystal's structure and ground state.", "The gap in r²SCAN+rVV10 is typically 20 to 30% too narrow, by our tests.", "With spin–orbit coupling a gap in r²SCAN+rVV10 is usually too narrow, so it needn't be nearer the real one than the gap without."], "caution": "Some of these results are doubtful; see the notes after them.", "structure": {"cell": {"a": 5.904, "c": 11.578}, "sites": [["Zn", "8d", 0.1627, 0.25, 0.125], ["P", "4a", 0, 0, 0], ["I", "4b", 0, 0, 0.5]], "relaxed_in": "r²SCAN+rVV10", "starting_structure": "a calculated one from the Open Quantum Materials Database"}, "values": {"filled_shells": {"Zn 3d": {"electrons_per_atom": 10.0, "centre_eV": -6.52, "lower_mark_eV": -6.8, "upper_mark_eV": -6.1}, "P 3p": {"electrons_per_atom": 4.7, "centre_eV": -2.0, "lower_mark_eV": -5.5, "upper_mark_eV": -0.5}, "I 5p": {"electrons_per_atom": 5.6, "centre_eV": -2.88, "lower_mark_eV": -4.9, "upper_mark_eV": -1.2}}, "shares_within_0.3_eV_of_the_valence_band_top_percent": {"P 3p": 60, "I 5p": 28, "Zn 3d": 5, "the rest": 6}, "shares_within_0.3_eV_of_the_conduction_band_bottom_percent": {"P 3p": 3, "I 5p": 1, "the rest": 96}, "shares_of_the_highest_filled_state_percent": {"P 3p": 56, "I 5p": 33, "Zn 3d": 6, "the rest": 5}, "shares_of_the_lowest_empty_state_percent": {"Zn 3d": 1, "the rest": 99}}, "ground_state": {"method": "r²SCAN+rVV10", "program": "our DFT code", "energy_above_hull_meV_per_atom": 0, "magnetic_order": "none"}, "notes_on_the_results": {"notes": ["The rest of the states lies in shells that aren't named, such as most elements' outer s, or in no orbital, as between the atoms. At the conduction-band bottom it is so large that the named shells are a poor description. Most metals' empty p shells aren't projected on, so their neighbours' counts and shares take in part of that weight."]}, "run_times": {"this_property": ["Our DFT code, r²SCAN+rVV10 single point with density of states (8 atoms, 5×5×5 k-mesh, 11×11×11 k-mesh for the density of states): 23 s on 16 vCPUs (Intel Xeon)."]}}